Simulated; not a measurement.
{"formula": "YCrMoO6", "space_group": "P-31c", "property": "band gap", "method": {"name": "HSE06, without phonons or spin–orbit coupling", "program": "dft", "known_error": "In our tests on 44 magnetic insulators of 3d metals, HSE06 missed the measured gap, mostly an edge of absorption, by 0.7 eV on average, and was usually too wide."}, "notes": ["The least direct gap is taken within one spin.", "HSE06's band edges were sought on its k-mesh, at points where the ground state's bands lie at or near their edges, and where its own levels pointed to a narrower gap. So a place that symmetry doesn't fix is usually taken from those bands, and is only rough.", "Excitations within a partly filled d shell can absorb light far below this gap.", "Coordinates of k are in the reciprocal axes of the conventional cell.", "The remaining notes are on the crystal's structure and ground state.", "r²SCAN+U can choose the wrong magnetic order, or give one to a crystal that really has none."], "caution": "The crystal's structure or ground state is in some doubt; see the notes after the results.", "structure": {"cell": {"a": 5.089, "c": 9.707}, "sites": [["Y", "2b", 0, 0, 0], ["Cr", "2c", "1/3", "2/3", 0.25], ["Mo", "2d", "2/3", "1/3", 0.25], ["O", "12i", 0.009, 0.366, 0.6404]], "relaxed_in": "r²SCAN+U (U = 1 eV on Cr and 2.7 eV on Mo)", "starting_structure": "a calculated one from the Open Quantum Materials Database"}, "values": {"band_gap_eV": 2.71, "gap_type": "indirect", "valence_top_at": "near k = (0.66, −0.32, 0.41)", "conduction_bottom_at": "Γ", "least_direct_gap_eV": 2.83, "least_direct_gap_at": "Γ", "sizes_of_the_largest_moments_within_atomic_spheres_μB": {"Cr": 2.43}}, "ground_state": {"method": "r²SCAN+U", "program": "dft", "energy_above_hull_meV_per_atom": 47, "band_gap_eV": 1.61, "magnetic_order": "ferromagnetic", "kind_of_order_is_decided_in_this_method": false}, "notes_on_the_results": {"notes": ["Both edges belong to the majority spin.", "The remaining notes are on the crystal's structure and ground state.", "The magnetic order is undecided, since the lowest states are too close to rank with confidence.", "The gap depends on the order: in r²SCAN+U and on the same k-points, another state, with opposed spins and no net moment, has a gap that is 0.12 eV wider."]}, "run_times": {"this_property": ["HSE06 single point with band energies (18 atoms, 48 k-points, bands at 4 k-points, spin-polarised): 47 s on 16 vCPUs (AMD EPYC)."]}}